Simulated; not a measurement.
{"material": "amorphous Ni₆₃Al₂₉Ta₈", "nominal_atomic_percent": {"Al": 29.0, "Ni": 63.0, "Ta": 8.0}, "how_its_cells_were_made": "The learned potential PET-MAD-S 1.6 cooled 6 melts of about 100 atoms (starting temperature 1700 to 2600 K) at 21 to 62 K/ps, with its pressure corrected to DFT's, to 45% of their starting temperature, and then to 300 K in a few ps. VASP, in r²SCAN at one k-point, without spin, then relaxed each glass's atoms and volume at 0 K. So fast a quench leaves more disorder than a real glass has, and the composition may really crystallise or unmix.", "cell": "Number 2 of 6. One cell's values scatter about the glass's.", "atoms_in_the_cell": {"Al": 30, "Ni": 65, "Ta": 8}, "structure": {"method": "A learned potential's quench, relaxed in r²SCAN by VASP.", "cubic_cell_side_angstrom": 10.739, "positions_angstrom": {"Al": [[9.04, 4.88, 1.86], [0.3, 8.07, 5.73], [4.99, 4.3, 0.79], [3.12, 0.19, 6.04], [4.7, 10.68, 2.22], [9.43, 8.67, 8.27], [0.07, 2.18, 0.66], [1.02, 2.28, 4.77], [2.12, 9.72, 3.58], [6.4, 4.77, 8.71], [7.68, 2.53, 1.62], [5.47, 1.39, 4.77], [6.41, 6.33, 6.52], [5.19, 8.51, 5.89], [0.36, 9.93, 1.05], [8.34, 5.22, 4.51], [5.95, 6.69, 1.66], [2.05, 5.44, 2.37], [8.12, 8.09, 4.63], [8.5, 9.23, 2.22], [9.24, 4.82, 7.51], [2.12, 10.42, 9.48], [10.44, 6.83, 3.28], [5.32, 4.2, 4.82], [2.09, 7.89, 8.13], [5.56, 2.5, 7.3], [3.53, 5.45, 9.26], [1.47, 6.58, 10.64], [8.13, 0.21, 8.12], [2.7, 3.32, 7.92]], "Ni": [[3.33, 8.26, 10.03], [2.78, 9.82, 1.12], [0.09, 6.72, 7.92], [9.05, 9.65, 10.46], [3.55, 2.58, 5.82], [10.01, 7.7, 1.13], [7.49, 6.96, 8.7], [4.55, 4.65, 7.13], [7.55, 1.5, 6.11], [6.15, 1.08, 9.14], [6.91, 0.63, 2.84], [4.94, 2.72, 2.88], [1.62, 3.06, 2.48], [0.87, 4.68, 9.12], [1.62, 7.87, 1.99], [0.7, 3.67, 6.64], [5.03, 8.7, 0.82], [9.31, 9.69, 6.01], [5.65, 0.04, 6.92], [8.12, 6.89, 2.56], [9.95, 1.16, 6.66], [0.32, 4.65, 0.86], [9.23, 0.63, 1.67], [9.12, 3.88, 10.26], [2.75, 8.51, 5.79], [6.23, 6.58, 4.09], [0.75, 10.67, 5.26], [1.85, 2.09, 9.68], [5.41, 1.77, 0.76], [0.76, 0.79, 2.76], [7.16, 4.07, 6.36], [1.48, 1.31, 7.3], [7.29, 5.4, 0.14], [8.77, 6.99, 6.62], [4.34, 7.1, 7.74], [7.43, 7.96, 0.25], [4.45, 3.05, 9.58], [9.37, 3.2, 5.45], [4.46, 9.99, 4.36], [0.81, 9.72, 7.44], [6.74, 4.6, 2.56], [3.06, 1.3, 3.7], [6.82, 3.11, 10.24], [4.35, 5.24, 2.94], [6.28, 8.87, 2.99], [7.27, 8.83, 6.98], [7.98, 2.75, 8.16], [5.44, 6.7, 10.0], [2.62, 4.33, 4.54], [2.56, 4.11, 0.27], [3.74, 9.53, 7.9], [4.13, 6.33, 5.29], [4.39, 10.65, 10.25], [0.19, 4.59, 3.71], [10.55, 5.7, 5.64], [3.78, 1.15, 8.22], [9.84, 2.75, 2.87], [0.52, 8.54, 9.82], [7.39, 2.84, 4.07], [8.6, 1.44, 10.2], [1.83, 6.77, 4.32], [10.47, 9.23, 3.53], [10.57, 0.24, 9.27], [3.64, 6.5, 0.9], [7.01, 10.18, 4.94]], "Ta": [[10.38, 2.54, 8.61], [9.47, 6.34, 10.03], [6.88, 10.53, 0.44], [9.19, 0.79, 4.22], [2.93, 1.68, 1.04], [3.96, 7.74, 3.21], [2.12, 5.69, 6.58], [5.85, 8.9, 8.95]]}}, "density": {"method": "The volume that VASP's r²SCAN gave after the learned potential's quench.", "known_error": "Against 31 measured amorphous metals it was 3% high on average, and its root-mean-square error in a change was 9%.", "g_per_cm3": 8.14}, "resistivity": {"method": "Calculated by the Kubo–Greenwood formula, in r²SCAN without spin, by our plane-wave PAW DFT code, at 500 eV on a shifted 3×3×3 mesh. The formula's delta function is broadened to a half-width of 0.1 eV at 1/e of its height. The conductivity is averaged over the axes. The structure is VASP's relaxed one, with no thermal motion, so the temperature enters only by the Fermi function. Spin–orbit coupling, localisation beyond the cell, and a real sample's impurities, voids and surfaces are left out.", "known_error": "It narrowly missed our bar on 93 measured amorphous metals with under 40% of Mn, Fe and Co. It was about 10% low on average, and the root-mean-square error of the logarithm was 26% (32% among films), against 53% for one constant. By a split made afterwards, the 71 that are based on transition metals give 21% against 28%, with 83% of clearly different pairs in the right order, where our bar is 85%. All ten that measure over 300 µΩ cm came out at 0.4 to 0.7 of that. Only one of the 93 held nitrogen, and none was a boride or phosphide of an early transition metal.", "cautions": ["Some of these results are doubtful; see the notes after them."], "at_300_k_microohm_cm": 150.0, "at_other_broadenings_microohm_cm": {"0.05 eV": 158.0, "0.2 eV": 142.0, "0.4 eV": 144.0}, "notes_on_the_results": {"cautions": ["In this cell, Bragg reflections are stronger than in most of our glasses, and such partial order can lower the resistivity.", "In this cell, the program found no broadening at which the conductivity is level at 300 K.", "Among the checked alloys that were calculated at 100 to 200 µΩ cm, one constant did as well as this method (22%), so a small difference from another such alloy may not be real."]}}, "density_of_states": {"method": "Our sums over the same levels, in r²SCAN without spin, by our plane-wave PAW DFT code, each broadened by exp(−x²/s²) with s = 0.15 eV, and counting both spins.", "known_error": "It wasn't checked against measurements. A measured Sommerfeld coefficient is larger than the bare one, by the electrons' coupling to vibrations and spins.", "at_the_fermi_level_per_ev_and_atom": 0.55}, "run_times": ["r²SCAN ground state and Kubo–Greenwood sums in our DFT code (103 atoms): 185 s on 16 vCPUs (AMD EPYC)."]}